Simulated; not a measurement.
{"formula": "Y4ZrAl5", "space_group": "P4/mmm", "property": "magnetic moments under pressure", "method": {"name": "r²SCAN, from cells of slightly less and more volume with the shape and atoms relaxed, at 0 K", "program": "dft", "known_error": "In our tests of r²SCAN on three strongly magnetic metals, the net moment's fall with pressure was within 12% of the measured one in two of them, but three times too small in YFe₂, and in 29 crystals whose d ln m/d ln V was 1 or more, another meta-GGA found no magnetic order in half, and typically differed by a factor of two in the rest."}, "notes": ["The remaining notes are on the crystal's structure and ground state.", "r²SCAN can give a metal moments that are too large, or that the real one lacks, and can choose the wrong order."], "caution": "The crystal's structure or ground state is in some doubt; see the notes after the results.", "structure": {"cell": {"a": 3.608, "c": 17.345}, "sites": [["Y", "2g", 0, 0, 0.19], ["Y", "2g", 0, 0, 0.3963], ["Zr", "1a", 0, 0, 0], ["Al", "1d", 0.5, 0.5, 0.5], ["Al", "2h", 0.5, 0.5, 0.0816], ["Al", "2h", 0.5, 0.5, 0.293]], "relaxed_in": "r²SCAN", "starting_structure": "a calculated one from the Alexandria database"}, "values": {"log_moment_slope_with_log_volume": 0.73, "hydrostatic_bulk_modulus_GPa": 70.5}, "ground_state": {"method": "r²SCAN", "program": "dft", "energy_above_hull_meV_per_atom": 72, "magnetic_order": "ferromagnetic", "kind_of_order_is_decided_in_this_method": false}, "notes_on_the_results": {"notes": ["With 2% less and more volume (steps of 0.02 in ln V), and the shape and atoms relaxed, in the same magnetic order, the pressure changes by +1.47 and −1.35 GPa, which is a bulk modulus of 70.5 GPa. Each 1% of volume changes a by 0.34% and c by 0.33%.", "The integral of the spin density's size, which is 0.09 μB per atom, changes by −1.35% when squeezed and by +1.56% when stretched, so d ln m/d ln V is 0.73. The net moment changes by 0.000 and +0.002 μB per formula unit.", "The remaining notes are on the crystal's structure and ground state.", "The magnetic order is undecided, since the lowest states are too close to rank with confidence."]}, "run_times": {"this_property": ["r²SCAN relaxation in a fixed cell, 7 runs (10 atoms, 392 k-points, spin-polarised): from 10 s (1 step) to 54 s (4 steps) on 16 vCPUs (Intel Xeon), summing to 3.2 min."]}}